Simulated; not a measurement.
{"formula": "Sr2CaPN", "space_group": "P4/mmm", "property": "orbital make-up of the electronic states", "method": {"name": "r²SCAN, with Löwdin's projections of the states", "program": "our DFT code", "known_error": "In our tests on 61 crystals, our DFT code and VASP agreed within 0.05 eV on a centre and 1 point on a share nine times in ten, but another choice of orbitals often changes a share by 10 to 60% of itself, and typically moves a centre by 0.1 eV, or by 0.3 for an early metal's d and 0.7 for a metal's p."}, "notes": ["Our DFT code projects the states on free atoms' orbitals, made orthogonal by Löwdin's method, and our own script averages over energy, so counts and shares are approximate.", "A shell's centre is the mean energy of the middle 80% of its filled states, over all its element's atoms, and its marks are the means around their 10% and 90% points. Its count includes its share of the bonds, so a formally empty shell has one too.", "What a shell has below the lowest energy that is counted, as in the 2s bands of N, O and F, is left out, so its count can be short.", "Energies are from the valence-band top, and states are counted down to −12 eV. A shell may have gaps between its marks, so its centre is a mean and needn't be a level. Weight in a distant band can pull a mark far out, and the centre too.", "The shares of the highest filled and the lowest empty state are means over any states that are degenerate with them. Those within 0.3 eV can differ, since a flatter band nearby can outweigh that state.", "The rest of the states lies in shells that aren't named, such as most elements' outer s, or in no orbital, as between the atoms. Most metals' empty p shells aren't projected on, so their neighbours' counts and shares take in part of that weight.", "The empty d shells of Sr and Ca are projected on for the shares, and not for the counts.", "The d shells of Sr and Ca are wide enough to take in part of the neighbours' states, so their weight in the filled states can be too high."], "values": {"filled_shells": {"P 3p": {"electrons_per_atom": 4.9, "centre_eV": -1.64, "lower_mark_eV": -2.5, "upper_mark_eV": -1.1}, "N 2p": {"electrons_per_atom": 4.9, "centre_eV": -1.42, "lower_mark_eV": -2.5, "upper_mark_eV": -0.7}}, "shares_within_0.3_eV_of_the_valence_band_top_percent": {"N 2p": 74, "P 3p": 13, "Sr 4d": 5, "Ca 3d": 3, "the rest": 5}, "shares_within_0.3_eV_of_the_conduction_band_bottom_percent": {"Sr 4d": 59, "Ca 3d": 12, "P 3p": 3, "N 2p": 1, "the rest": 24}, "shares_of_the_highest_filled_state_percent": {"N 2p": 78, "P 3p": 17, "the rest": 5}, "shares_of_the_lowest_empty_state_percent": {"Sr 4d": 62, "Ca 3d": 8, "the rest": 29}}, "structure": {"cell": {"a": 5.053, "c": 4.723}, "sites": [["Sr", "2e", 0, 0.5, 0.5], ["Ca", "1a", 0, 0, 0], ["P", "1c", 0.5, 0.5, 0], ["N", "1b", 0, 0, 0.5]], "relaxed_in": "r²SCAN", "starting_structure": "a calculated one from the Alexandria database"}, "ground_state": {"method": "r²SCAN", "program": "our DFT code", "energy_above_hull_meV_per_atom": 64, "magnetic_order": "none"}, "notes_on_the_results": {"notes": ["The remaining notes are on the crystal's structure and ground state.", "At its size, the gap in r²SCAN is typically 20 to 40% too narrow, by our tests, and can be under half the real one."]}, "run_times": {"this_property": ["Our DFT code, r²SCAN single point with density of states, 2 runs (5 atoms, 6×6×6 k-mesh, 1,452-point k-mesh for the density of states): 16 to 19 s each on 4 vCPUs (AMD EPYC).", "Of these, the runs added for the analysis of the shells (methods run: r²SCAN) used 76 vCPU-seconds.", "Of these, the runs added for the analysis of the band edges (methods run: r²SCAN) used 64 vCPU-seconds.", "A calculation may also rest on runs that weren't added for it."]}}